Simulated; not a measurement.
{"formula": "LaPd2Ge2", "space_group": "I4/mmm", "property": "shifts of the vibrations at Γ with pressure", "method": {"name": "harmonic modes at Γ, from force constants by perturbation theory in r²SCAN, in cells with 2% less and more volume, with the shape and atoms relaxed", "program": "The DFT code, with our own scripts for the modes and their slopes", "known_error": "In our only test on a metal, Sb, the slope was nearly twice the measured one, while in 14 insulators without moments, half of 62 measured slopes, all under 10 cm⁻¹ per GPa, were met within 0.4."}, "notes": ["A Grüneisen parameter is −d ln ν/d ln V, and a slope is that times the frequency over the bulk modulus, both at zero pressure and 0 K.", "Under 50 cm⁻¹ neither a Grüneisen parameter nor a slope counts as a value, since a small error in the forces can change them much.", "In our tests, two codes' Grüneisen parameters differed by up to 0.15 for lines above 170 cm⁻¹, and mostly by up to 0.4 for those from 90 to 150, and none under 90 was compared. For a line near 90 cm⁻¹ that pressure softens fast, they were −5.9 and −4.4.", "In our tests on 20 non-magnetic metals in r²SCAN, 1.5 times the k-points along each axis changed the highest line's Grüneisen parameter by 3% or less in 18, and by 10 and 14% in the other two.", "The k-points can move a metal's low modes far: in our tests a denser mesh raised one by half in one metal, and made a large imaginary one real in another."], "caution": "Some of these results are doubtful; see the notes after them.", "values": {"highest_mode_slope_cm-1_per_GPa": 5.5, "highest_mode_gruneisen_parameter": 2.84, "least_gruneisen_parameter_of_modes_from_50_cm-1": 1.8, "modes": [{"frequency_cm-1": 47, "symmetry": "Eg", "allowed_in": "Raman", "gruneisen_parameter": null, "slope_cm-1_per_GPa": null, "kinetic_energy_and_motion": "Pd 73%, Ge 27%"}, {"frequency_cm-1": 102, "symmetry": "B1g", "allowed_in": "Raman", "gruneisen_parameter": 2.4, "slope_cm-1_per_GPa": 2.1, "kinetic_energy_and_motion": "Pd 100%"}, {"frequency_cm-1": 107, "symmetry": "Eu", "allowed_in": "infrared", "gruneisen_parameter": 2.6, "slope_cm-1_per_GPa": 2.5, "kinetic_energy_and_motion": "La 69%, Pd 29%"}, {"frequency_cm-1": 118, "symmetry": "A2u", "allowed_in": "infrared", "gruneisen_parameter": 2.4, "slope_cm-1_per_GPa": 2.5, "kinetic_energy_and_motion": "La 72%, Ge 16%"}, {"frequency_cm-1": 169, "symmetry": "A2u", "allowed_in": "infrared", "gruneisen_parameter": 1.8, "slope_cm-1_per_GPa": 2.7, "kinetic_energy_and_motion": "Ge 55%, Pd 45%; stretches Pd–Ge"}, {"frequency_cm-1": 187, "symmetry": "Eu", "allowed_in": "infrared", "gruneisen_parameter": 2.0, "slope_cm-1_per_GPa": 3.3, "kinetic_energy_and_motion": "Ge 68%, Pd 28%; stretches Pd–Ge"}, {"frequency_cm-1": 194, "symmetry": "Eg", "allowed_in": "Raman", "gruneisen_parameter": 1.93, "slope_cm-1_per_GPa": 3.3, "kinetic_energy_and_motion": "Ge 73%, Pd 27%; stretches Pd–Ge"}, {"frequency_cm-1": 219, "symmetry": "A1g", "allowed_in": "Raman", "gruneisen_parameter": 2.84, "slope_cm-1_per_GPa": 5.5, "kinetic_energy_and_motion": "Ge 100%; stretches Ge–Ge"}], "bulk_modulus_GPa": 113, "percent_change_of_axes_for_1_percent_of_volume": {"a": 0.37, "c": 0.26}}, "structure": {"cell": {"a": 4.387, "c": 10.113}, "sites": [["La", "2a", 0, 0, 0], ["Pd", "4d", 0, 0.5, 0.25], ["Ge", "4e", 0, 0, 0.3758]], "relaxed_in": "r²SCAN", "starting_structure": "a calculated one from the Materials Project"}, "ground_state": {"method": "r²SCAN", "program": "dft", "energy_above_hull_meV_per_atom": 0, "magnetic_order": "none"}, "notes_on_the_results": {"notes": ["If it's really a metal, free electrons largely hide the infrared lines.", "A separate calculation of its harmonic spectrum, by frozen waves, found no imaginary mode at its own wavevectors.", "The remaining notes are on the crystal's structure and ground state.", "Learned potentials relaxed some other structures of this formula and put them higher, and DFT didn't calculate them, so one may still be lower."]}, "run_times": {"this_property": ["r²SCAN relaxation in a fixed cell, 7 runs (5 atoms, 864 k-points): from 9 s (1 step) to 14 s (3 steps) on 4 vCPUs (AMD EPYC), summing to 77 s.", "r²SCAN DFPT Γ-point phonons with their ground state, 3 runs (5 atoms, 864 k-points): 96 s to 2.3 min each on 16 vCPUs (AMD EPYC), summing to 5.6 min.", "Together these used 95 vCPU-minutes."]}}